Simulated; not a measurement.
{"formula": "BaTiGeO5", "space_group": "C2/c", "property": "infrared spectrum", "method": {"name": "r²SCAN, from the harmonic vibrations at Γ and the Born charges", "program": "dft", "known_error": "In our tests of r²SCAN on 200 measured infrared and Raman lines of 41 crystals, half of the frequencies were within 1.6% and nine in ten within 7%, soft ones worst, but no intensity was compared with a measurement."}, "notes": ["By symmetry, the optical modes are 9Ag + 12Bg, seen in Raman spectra alone; and 11Au + 13Bu, seen in infrared spectra alone.", "Only a few kinds of bond are examined in naming a mode's motion, so it may also stretch others.", "The lines are at their harmonic, transverse frequencies, and a negative one is imaginary. Stability away from Γ wasn't calculated. Intensities are areas, averaged over directions and for a mole of the formula as it's written. A relative one has the largest as 100, and is null where symmetry forbids the line. Brackets give the direction of the field that is absorbed. Only the main shares of the kinetic energy are given.", "The remaining notes are on the crystal's structure and ground state.", "In a wide-gap oxide of Ti, V, Nb, Ta, Mo or W, the gap in r²SCAN is typically 0 to 15% below the measured edge of absorption, by our tests."], "caution": "Some of these results are doubtful; see the notes after them.", "structure": {"cell": {"a": 6.971, "b": 9.321, "c": 7.29, "beta": 113.1}, "sites": [["Ba", "4e", 0, 0.3322, 0.25], ["Ti", "4a", 0, 0, 0], ["Ge", "4e", 0, 0.6919, 0.25], ["O", "4e", 0, 0.0511, 0.25], ["O", "8f", 0.0903, 0.1993, 0.6025], ["O", "8f", 0.1985, 0.4225, 0.9094]], "relaxed_in": "r²SCAN", "starting_structure": "a calculated one from the Alexandria database"}, "values": {"infrared_active_lines": 24, "strongest_line_cm-1": null, "as_calculated_for_the_unstable_structure": {"strongest_line_cm-1": null, "its_intensity_km_per_mol": null, "total_intensity_km_per_mol": 11896, "highest_polar_longitudinal_frequency_cm-1": 806, "lines": [{"frequency_cm-1": -167, "symmetry": "Bu (⊥ b)", "relative_intensity": 100, "raman_active": false, "kinetic_energy": "Ti 73%, O 24%", "motion": "stretches Ti–O"}, {"frequency_cm-1": 47, "symmetry": "Bg", "relative_intensity": null, "raman_active": true, "kinetic_energy": "Ba 75%"}, {"frequency_cm-1": 82, "symmetry": "Bu (⊥ b)", "relative_intensity": 3, "raman_active": false, "kinetic_energy": "Ba 52%, O 28%"}, {"frequency_cm-1": 100, "symmetry": "Bg", "relative_intensity": null, "raman_active": true, "kinetic_energy": "O 47%, Ba 30%, Ge 23%"}, {"frequency_cm-1": 121, "symmetry": "Ag", "relative_intensity": null, "raman_active": true, "kinetic_energy": "Ba 79%"}, {"frequency_cm-1": 134, "symmetry": "Au (∥ b)", "relative_intensity": 3, "raman_active": false, "kinetic_energy": "Ti 52%, Ba 28%, Ge 18%"}, {"frequency_cm-1": 141, "symmetry": "Bg", "relative_intensity": null, "raman_active": true, "kinetic_energy": "Ba 73%, O 19%"}, {"frequency_cm-1": 143, "symmetry": "Bu (⊥ b)", "relative_intensity": 1, "raman_active": false, "kinetic_energy": "Ba 47%, Ti 20%, Ge 18%"}, {"frequency_cm-1": 151, "symmetry": "Bu (⊥ b)", "relative_intensity": 37, "raman_active": false, "kinetic_energy": "O 48%, Ti 48%", "motion": "stretches Ti–O"}, {"frequency_cm-1": 195, "symmetry": "Bu (⊥ b)", "relative_intensity": 7, "raman_active": false, "kinetic_energy": "O 41%, Ge 32%, Ti 24%"}, {"frequency_cm-1": 201, "symmetry": "Au (∥ b)", "relative_intensity": 8, "raman_active": false, "kinetic_energy": "O 48%, Ti 26%, Ba 21%"}, {"frequency_cm-1": 204, "symmetry": "Ag", "relative_intensity": null, "raman_active": true, "kinetic_energy": "Ge 51%, O 30%, Ba 19%"}, {"frequency_cm-1": 216, "symmetry": "Bg", "relative_intensity": null, "raman_active": true, "kinetic_energy": "Ge 59%, O 27%"}, {"frequency_cm-1": 226, "symmetry": "Au (∥ b)", "relative_intensity": 12, "raman_active": false, "kinetic_energy": "O 83%"}, {"frequency_cm-1": 247, "symmetry": "Bg", "relative_intensity": null, "raman_active": true, "kinetic_energy": "O 88%"}, {"frequency_cm-1": 248, "symmetry": "Bu (⊥ b)", "relative_intensity": 9, "raman_active": false, "kinetic_energy": "O 66%, Ti 28%"}, {"frequency_cm-1": 254, "symmetry": "Ag", "relative_intensity": null, "raman_active": true, "kinetic_energy": "O 96%"}, {"frequency_cm-1": 265, "symmetry": "Bu (⊥ b)", "relative_intensity": 7, "raman_active": false, "kinetic_energy": "O 69%"}, {"frequency_cm-1": 272, "symmetry": "Bg", "relative_intensity": null, "raman_active": true, "kinetic_energy": "O 61%, Ge 34%"}, {"frequency_cm-1": 286, "symmetry": "Au (∥ b)", "relative_intensity": 2, "raman_active": false, "kinetic_energy": "O 61%, Ti 19%, Ge 18%"}, {"frequency_cm-1": 321, "symmetry": "Bg", "relative_intensity": null, "raman_active": true, "kinetic_energy": "O 96%"}, {"frequency_cm-1": 322, "symmetry": "Bu (⊥ b)", "relative_intensity": 14, "raman_active": false, "kinetic_energy": "O 74%, Ge 16%"}, {"frequency_cm-1": 331, "symmetry": "Au (∥ b)", "relative_intensity": 19, "raman_active": false, "kinetic_energy": "Ti 65%, O 32%"}, {"frequency_cm-1": 335, "symmetry": "Ag", "relative_intensity": null, "raman_active": true, "kinetic_energy": "O 99%"}, {"frequency_cm-1": 341, "symmetry": "Bu (⊥ b)", "relative_intensity": 7, "raman_active": false, "kinetic_energy": "O 55%, Ti 28%"}, {"frequency_cm-1": 365, "symmetry": "Ag", "relative_intensity": null, "raman_active": true, "kinetic_energy": "O 90%"}, {"frequency_cm-1": 377, "symmetry": "Au (∥ b)", "relative_intensity": 6, "raman_active": false, "kinetic_energy": "O 74%, Ti 16%"}, {"frequency_cm-1": 394, "symmetry": "Bu (⊥ b)", "relative_intensity": 10, "raman_active": false, "kinetic_energy": "O 84%"}, {"frequency_cm-1": 401, "symmetry": "Au (∥ b)", "relative_intensity": 1, "raman_active": false, "kinetic_energy": "O 79%"}, {"frequency_cm-1": 415, "symmetry": "Ag", "relative_intensity": null, "raman_active": true, "kinetic_energy": "O 98%"}, {"frequency_cm-1": 416, "symmetry": "Bg", "relative_intensity": null, "raman_active": true, "kinetic_energy": "O 87%"}, {"frequency_cm-1": 440, "symmetry": "Au (∥ b)", "relative_intensity": 1, "raman_active": false, "kinetic_energy": "O 93%"}, {"frequency_cm-1": 450, "symmetry": "Bu (⊥ b)", "relative_intensity": 5, "raman_active": false, "kinetic_energy": "O 84%", "motion": "stretches Ti–O"}, {"frequency_cm-1": 453, "symmetry": "Bg", "relative_intensity": null, "raman_active": true, "kinetic_energy": "O 94%"}, {"frequency_cm-1": 482, "symmetry": "Ag", "relative_intensity": null, "raman_active": true, "kinetic_energy": "O 94%"}, {"frequency_cm-1": 543, "symmetry": "Au (∥ b)", "relative_intensity": 5, "raman_active": false, "kinetic_energy": "Ti 75%, O 24%", "motion": "stretches Ti–O"}, {"frequency_cm-1": 626, "symmetry": "Bg", "relative_intensity": null, "raman_active": true, "kinetic_energy": "O 88%", "motion": "stretches Ge–O and Ti–O"}, {"frequency_cm-1": 634, "symmetry": "Bu (⊥ b)", "relative_intensity": 23, "raman_active": false, "kinetic_energy": "O 81%, Ge 17%", "motion": "stretches Ge–O"}, {"frequency_cm-1": 658, "symmetry": "Au (∥ b)", "relative_intensity": 22, "raman_active": false, "kinetic_energy": "O 80%, Ge 18%", "motion": "stretches Ge–O"}, {"frequency_cm-1": 665, "symmetry": "Bg", "relative_intensity": null, "raman_active": true, "kinetic_energy": "O 85%", "motion": "stretches Ge–O"}, {"frequency_cm-1": 678, "symmetry": "Bu (⊥ b)", "relative_intensity": 11, "raman_active": false, "kinetic_energy": "O 84%, Ge 15%", "motion": "stretches Ge–O"}, {"frequency_cm-1": 680, "symmetry": "Ag", "relative_intensity": null, "raman_active": true, "kinetic_energy": "O 86%", "motion": "stretches Ge–O"}, {"frequency_cm-1": 761, "symmetry": "Au (∥ b)", "relative_intensity": 0, "raman_active": false, "kinetic_energy": "O 98%", "motion": "stretches Ge–O and Ti–O"}, {"frequency_cm-1": 785, "symmetry": "Ag", "relative_intensity": null, "raman_active": true, "kinetic_energy": "O 100%", "motion": "stretches Ge–O and Ti–O"}, {"frequency_cm-1": 841, "symmetry": "Bg", "relative_intensity": null, "raman_active": true, "kinetic_energy": "O 95%", "motion": "stretches Ti–O"}]}}, "ground_state": {"method": "r²SCAN", "program": "dft", "energy_above_hull_meV_per_atom": 33, "magnetic_order": "none"}, "notes_on_the_results": {"notes": ["The mode at 167i cm⁻¹ would give the strongest line if its frequency were real. No line or strength counts as a value, since the structure is unstable.", "The Born charges, as means over directions and each element's atoms, are 2.71 for Ba, 6.52 for Ti, 3.77 for Ge and −2.60 for O. A line's dipole needn't follow from the mean Born charges, since their principal values run from 4.68 to 8.96 for Ti and from −7.16 to −1.19 for O.", "An imaginary frequency means that in r²SCAN the crystal would distort along that vibration. Moving the atoms along the vibration at 167i cm⁻¹ would lower the space group to Cc."]}, "run_times": {"this_property": ["r²SCAN DFPT Γ-point phonons, permittivity and Born charges with their ground state (16 atoms, 45 k-points, further k-points of its own for the field's response): 38 s on 16 vCPUs (Intel Xeon)."]}}